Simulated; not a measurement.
{"formula": "ZnAsF5", "space_group": "C2/c", "property": "point defect", "of": {"defect": "Li on Zn's site"}, "method": {"name": "r²SCAN supercell at one k-point, searched from several starting structures in PBEsol, corrected for its size, and set against HSE06's band edges", "program": "VASP 6.6.1, with our DFT code for the band edges and the permittivity, and pydefect 0.10.1 for the correction", "known_error": "Twenty-four acceptors' levels were 0.26 eV from measured ones on average, and mostly too deep; formation energies were 0.5 eV off for Schottky and Frenkel pairs, nearly all in halides, and a like calculation of neutral oxygen vacancies was 0.8 eV off."}, "notes": ["Charges from +1 to −1 were calculated, in a supercell of 70 atoms whose images lie 9.5 Å apart. There, at one mean-value k-point, away from Γ, VASP relaxed eight defect structures with PBEsol, and then, with r²SCAN, the best at each charge that the defect held. A relaxation stops, often at its first step in the second functional, once it is predicted to gain under 4 meV more in the first or 8 meV in the second, and that gain is counted. One that runs out of steps may have up to 50 meV left. The size correction (after Kumagai and Oba) uses a static permittivity of 8 to 22 by axis.", "Only the nearest neighbours are listed, so longer bonds may be left out.", "The remaining notes are on the crystal's structure and ground state.", "The gap of a halide in r²SCAN is typically 25 to 35% too narrow, by our tests."], "caution": "Some of these results are doubtful; see the notes after them.", "structure": {"cell": {"a": 7.144, "b": 7.391, "c": 7.218, "beta": 102.6}, "sites": [["Zn", "4a", 0, 0, 0], ["As", "4e", 0, 0.441, 0.25], ["F", "4e", 0, 0.9152, 0.25], ["F", "8f", 0.1027, 0.2704, 0.1307], ["F", "8f", 0.2216, 0.4242, 0.4632]], "relaxed_in": "r²SCAN", "starting_structure": "a calculated one from the Alexandria database"}, "values": {"stable_charges": null, "transition_levels": null, "formation_energy_with_fermi_level_at_valence_band_top_eV": null, "formation_energy_with_fermi_level_in_mid_gap_eV": null}, "ground_state": {"method": "r²SCAN", "program": "our DFT code", "energy_above_hull_meV_per_atom": 96, "magnetic_order": "none"}, "notes_on_the_results": {"notes": ["The band edges are HSE06's, by our DFT code, 6.5 eV apart. Aligned by the mean electrostatic potential, HSE06's valence-band top lies 0.81 eV below r²SCAN's, and its conduction-band bottom 0.47 eV above r²SCAN's, whose gap is 5.25 eV with the supercell's settings. Unless it is said below, a deep level stays put while those edges move, so its depth changes by that edge's shift.", "The defect's levels aren't settled, since at a charge of +1 the whole cell rearranged. Started from the same rearrangement, the perfect supercell gains nothing that matters in PBEsol, so the rearrangement is the defect's own, and reaches too far for this cell.", "The study goes on without counting those runs of the defect, so none of the numbers below is settled. That leaves no calculated state at a charge of +1, though one there may be stable. It may lie far lower, so any formation energy below may be far too high, and any charge beyond those that were calculated is a guess. As the Fermi level rises through the gap, the defect's charge goes from 0 to −1. (0/−1) lies 1.94 eV above the valence-band top and 4.60 eV below the conduction-band bottom: its hole traps itself on and around one As (one with 4 F neighbours). That comes from the closed shell's own orbital, counted from the band edge, which avoids the self-interaction that spreads such a carrier. This level moves with that edge, so HSE06's shift is no part of its depth.", "At a charge of −1, it has 6 F at 1.88 to 2.32 Å, where Zn had 6 F at 1.91 to 2.26 Å. At a charge of 0 the defect has the trapped hole. 38% of its orbital is on one As, with 46% in all on two F nearby. The As's 4 bonds to F, of 1.79 to 2.08 Å, shorten by between 0.05 and 0.28 Å. The As moves 0.22 Å relative to those neighbours.", "Formation energy, not settled: −0.14 eV with the Fermi level in mid-gap (1.19 eV at the valence-band top and −3.41 eV at the conduction-band bottom), under the conditions of growth that favour the defect most, with chemical potentials, counted from the elements at 0 K, of −3.70 eV for Li and −2.49 eV for Zn, in equilibrium with solid AsF₃ from the Materials Project, solid ZnF₂ from the Materials Project, solid LiF from the Materials Project and solid LiAsF₆ from the Materials Project. Where the energy is below zero, the defect would form until it had moved the Fermi level. These energies put the crystal 96 meV per atom above its competing phases of other formulas, so it is taken as level with them, which narrows the chemical potentials' range or fixes them.", "At a charge of 0 the defect can capture an electron from the conduction-band bottom, which frees 4.60 eV. Its luminescence isn't settled, since its levels aren't, so these numbers are only for information. The atoms then move, by 5.3 amu^½ Å in mass-weighted distance, and give 2.08 eV to phonons, so the emission peaks at 2.51 eV. Of that relaxation, 0.55 eV is the correction for the cell's size, mostly for the ions' polarisation beyond it. The motion and its forces are only those within the cell. By the forces that set off that motion, the phonons' mean energy is 60 meV, and so the Huang–Rhys factor is 35. That makes the band 0.83 eV wide at half its height in the cold, and 0.92 eV at 300 K. The two states' parabolas cross 0.76 eV up, which is the classical barrier to capture without light. Any error in HSE06's gap passes into these energies.", "At a charge of +1 at least one starting structure didn't settle, or rearranged the whole cell, and is left out.", "These further numbers aren't settled. A state at a charge of +1 isn't counted, since the whole cell rearranged. If it is counted, then by r²SCAN's own states, at +1 and −1, without the trapped one, (+1/−1) lies 2.30 eV above the valence-band top.", "The remaining notes are on the crystal's structure and ground state.", "The crystal's relaxation moved far from the starting structure."]}, "run_times": {"this_property": ["Our DFT code, r²SCAN single point (14 atoms, 50 k-points): 13 s on 4 vCPUs (Intel Xeon).", "Our DFT code, r²SCAN single point (14 atoms, 240 k-points): 5 s on 16 vCPUs (AMD EPYC).", "Our DFT code, HSE06 single point with band energies (14 atoms, 45 k-points, bands at 6 k-points): 44 s on 16 vCPUs (AMD EPYC).", "Our DFT code, r²SCAN single point with band energies (14 atoms, 96 k-points, bands at 4 k-points): 29 s on 4 vCPUs (Intel Xeon).", "Our DFT code, r²SCAN DFPT Γ-point phonons, permittivity and Born charges with their ground state (14 atoms, 50 k-points, further k-points of its own for the field's response): 20 s on 16 vCPUs (AMD EPYC).", "pydefect, finite-size charge corrections, 16 runs: 2 to 3 s each on 4 vCPUs (AMD EPYC), summing to 34 s.", "Its runs, timed or not, include those on the perfect crystal, and any on an element, but not those behind its hull of competing phases."]}}